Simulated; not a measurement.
{"series": "Monolayers of α-In₂Se₃'s type, with X and Al", "what_changes": "the element X", "about": "These values are gathered from the members' own records, and the series may have further members that aren't given here. A pair of members is compared in the methods that have both. The methods disagree on it if two put it in opposite orders, each by more than any stated margin, and it's otherwise too close to tell if one is within that margin. Signs are counted likewise. A percentage is null where the mean size is within the margin. Agreement between methods doesn't show that they're right.", "quantities": [{"quantity": "the size of the polarisation, in pC/m", "methods_and_checks": ["Plane-wave PAW DFT in VASP, for free-standing layers with static nuclei, each in its method's own structure. Any values in HSE06 or the RPA are instead single points on the r²SCAN+rVV10 structures. Each layer's type of structure is assumed, and it may never have been made in that form. The cell is hexagonal, with 5 atoms. In the polar form the planes are stacked as AbBcA from the bottom, so that the lower metal is fourfold and the upper one sixfold, and reversal swaps those. The polar shift is the middle anion's height over the metals' mean. A metal counts as sixfold if its second distance to that anion is under 1.38 times its first, unless both metals' are over 1.3 times and they have slid over 0.3 of the lattice constant from the stacking AbCaB. The barrier is the top of the path over the polar form, with that form's lattice held. Polarisations, energies and gaps weren't checked against measurements. r²SCAN+rVV10's polar displacements are 21% off those measured in bulk crystals."], "members": [{"member": "Al₂O₃", "note": "In r²SCAN+rVV10, r²SCAN, PBEsol and LDA another form lies lower. In PBEsol and LDA its path has a deeper well, and so a climb that is greater than the barrier.", "r²SCAN+rVV10": 36.89, "r²SCAN": 36.73, "PBEsol": 34.14, "LDA": 35.51, "HSE06": 37.38}, {"member": "Al₂Se₃", "note": "In PBEsol and LDA another form lies lower.", "r²SCAN+rVV10": 17.25, "r²SCAN": 17.14, "PBEsol": 15.82, "LDA": 16.05, "HSE06": 17.31}, {"member": "Al₂Te₃", "note": "In PBEsol and LDA its energies are single points with 18×18 k-points, which is finer than in most cases. Its own record lists a doubt.", "r²SCAN+rVV10": 12.67, "r²SCAN": 12.58, "PBEsol": 11.55, "LDA": 11.66, "HSE06": 12.76}], "agreement": {"margin": 0.1, "all methods": {"on_each_member's_sign": {"agree": 3, "disagree": 0}, "on_each_pair's_order": {"agree": 3, "disagree": 0}}, "r²SCAN against r²SCAN+rVV10": {"on_each_member's_sign": {"agree": 3, "disagree": 0}, "on_each_pair's_order": {"agree": 3, "disagree": 0}, "mean_difference": -0.12, "mean_absolute_difference_as_percent_of_the_mean_size": 0.5, "mean_absolute_difference_in_changes_between_members_as_percent_of_their_mean_size": 0.3}, "PBEsol against r²SCAN+rVV10": {"on_each_member's_sign": {"agree": 3, "disagree": 0}, "on_each_pair's_order": {"agree": 3, "disagree": 0}, "mean_difference": -1.77, "mean_absolute_difference_as_percent_of_the_mean_size": 7.9, "mean_absolute_difference_in_changes_between_members_as_percent_of_their_mean_size": 6.7}, "LDA against r²SCAN+rVV10": {"on_each_member's_sign": {"agree": 3, "disagree": 0}, "on_each_pair's_order": {"agree": 3, "disagree": 0}, "mean_difference": -1.2, "mean_absolute_difference_as_percent_of_the_mean_size": 5.4, "mean_absolute_difference_in_changes_between_members_as_percent_of_their_mean_size": 1.5}, "HSE06 against r²SCAN+rVV10": {"on_each_member's_sign": {"agree": 3, "disagree": 0}, "on_each_pair's_order": {"agree": 3, "disagree": 0}, "mean_difference": 0.213, "mean_absolute_difference_as_percent_of_the_mean_size": 1.0, "mean_absolute_difference_in_changes_between_members_as_percent_of_their_mean_size": 1.8}}}, {"quantity": "the barrier to uniform reversal with the lattice held, in meV per cell", "methods_and_checks": ["Plane-wave PAW DFT in VASP, for free-standing layers with static nuclei, each in its method's own structure. Any values in HSE06 or the RPA are instead single points on the r²SCAN+rVV10 structures. Each layer's type of structure is assumed, and it may never have been made in that form. The cell is hexagonal, with 5 atoms. In the polar form the planes are stacked as AbBcA from the bottom, so that the lower metal is fourfold and the upper one sixfold, and reversal swaps those. The polar shift is the middle anion's height over the metals' mean. A metal counts as sixfold if its second distance to that anion is under 1.38 times its first, unless both metals' are over 1.3 times and they have slid over 0.3 of the lattice constant from the stacking AbCaB. The barrier is the top of the path over the polar form, with that form's lattice held. Polarisations, energies and gaps weren't checked against measurements. r²SCAN+rVV10's polar displacements are 21% off those measured in bulk crystals."], "members": [{"member": "Al₂O₃", "note": "In r²SCAN+rVV10, r²SCAN, PBEsol and LDA another form lies lower. In PBEsol and LDA its path has a deeper well, and so a climb that is greater than the barrier.", "r²SCAN+rVV10": 96.14, "r²SCAN": 108.42, "PBEsol": 57.99, "LDA": 54.92, "HSE06": 91.26}, {"member": "Al₂Se₃", "note": "In PBEsol and LDA another form lies lower.", "r²SCAN+rVV10": 144.93, "r²SCAN": 173.68, "PBEsol": 67.32, "LDA": 66.63, "HSE06": 139.08}, {"member": "Al₂Te₃", "note": "In PBEsol and LDA its energies are single points with 18×18 k-points, which is finer than in most cases. Its own record lists a doubt.", "r²SCAN+rVV10": 141.88, "r²SCAN": 162.19, "PBEsol": 67.45, "LDA": 65.61, "HSE06": 147.05}], "agreement": {"margin": 0.5, "all methods": {"on_each_member's_sign": {"agree": 3, "disagree": 0}, "on_each_pair's_order": {"agree": 2, "disagree": 1}}, "r²SCAN against r²SCAN+rVV10": {"on_each_member's_sign": {"agree": 3, "disagree": 0}, "on_each_pair's_order": {"agree": 3, "disagree": 0}, "mean_difference": 20.4, "mean_absolute_difference_as_percent_of_the_mean_size": 16.0, "mean_absolute_difference_in_changes_between_members_as_percent_of_their_mean_size": 33.8}, "PBEsol against r²SCAN+rVV10": {"on_each_member's_sign": {"agree": 3, "disagree": 0}, "on_each_pair's_order": {"agree": 2, "disagree": 0, "too_close_to_tell": 1}, "mean_difference": -63.4, "mean_absolute_difference_as_percent_of_the_mean_size": 49.7, "mean_absolute_difference_in_changes_between_members_as_percent_of_their_mean_size": 80.9}, "LDA against r²SCAN+rVV10": {"on_each_member's_sign": {"agree": 3, "disagree": 0}, "on_each_pair's_order": {"agree": 3, "disagree": 0}, "mean_difference": -65.3, "mean_absolute_difference_as_percent_of_the_mean_size": 51.1, "mean_absolute_difference_in_changes_between_members_as_percent_of_their_mean_size": 76.0}, "HSE06 against r²SCAN+rVV10": {"on_each_member's_sign": {"agree": 3, "disagree": 0}, "on_each_pair's_order": {"agree": 2, "disagree": 1}, "mean_difference": -1.85, "mean_absolute_difference_as_percent_of_the_mean_size": 4.2, "mean_absolute_difference_in_changes_between_members_as_percent_of_their_mean_size": 22.6}}}, {"quantity": "the energy with sixfold metals and the middle anion centred (AbCaB) over the polar form's, on that form's lattice, in meV per cell", "methods_and_checks": ["Plane-wave PAW DFT in VASP, for free-standing layers with static nuclei, each in its method's own structure. Any values in HSE06 or the RPA are instead single points on the r²SCAN+rVV10 structures. Each layer's type of structure is assumed, and it may never have been made in that form. The cell is hexagonal, with 5 atoms. In the polar form the planes are stacked as AbBcA from the bottom, so that the lower metal is fourfold and the upper one sixfold, and reversal swaps those. The polar shift is the middle anion's height over the metals' mean. A metal counts as sixfold if its second distance to that anion is under 1.38 times its first, unless both metals' are over 1.3 times and they have slid over 0.3 of the lattice constant from the stacking AbCaB. The barrier is the top of the path over the polar form, with that form's lattice held. Polarisations, energies and gaps weren't checked against measurements. r²SCAN+rVV10's polar displacements are 21% off those measured in bulk crystals."], "members": [{"member": "Al₂O₃", "note": "In r²SCAN+rVV10, r²SCAN, PBEsol and LDA another form lies lower. In PBEsol and LDA its path has a deeper well, and so a climb that is greater than the barrier.", "r²SCAN+rVV10": 22.94, "r²SCAN": 49.75, "PBEsol": -44.2, "LDA": -66.44, "HSE06": 25.64}, {"member": "Al₂Se₃", "note": "In PBEsol and LDA another form lies lower.", "r²SCAN+rVV10": 288.39, "r²SCAN": 333.39, "PBEsol": 119.89, "LDA": 114.41, "HSE06": 295.13}, {"member": "Al₂Te₃", "note": "In PBEsol and LDA its energies are single points with 18×18 k-points, which is finer than in most cases. Its own record lists a doubt.", "r²SCAN+rVV10": 333.76, "r²SCAN": 388.75, "PBEsol": 155.52, "LDA": 149.73, "HSE06": 383.88}], "agreement": {"margin": 0.5, "all methods": {"on_each_member's_sign": {"agree": 2, "disagree": 1}, "on_each_pair's_order": {"agree": 3, "disagree": 0}}, "r²SCAN against r²SCAN+rVV10": {"on_each_member's_sign": {"agree": 3, "disagree": 0}, "on_each_pair's_order": {"agree": 3, "disagree": 0}, "mean_difference": 42.3, "mean_absolute_difference_as_percent_of_the_mean_size": 19.7, "mean_absolute_difference_in_changes_between_members_as_percent_of_their_mean_size": 9.1}, "PBEsol against r²SCAN+rVV10": {"on_each_member's_sign": {"agree": 2, "disagree": 1}, "on_each_pair's_order": {"agree": 3, "disagree": 0}, "mean_difference": -138.0, "mean_absolute_difference_as_percent_of_the_mean_size": 64.2, "mean_absolute_difference_in_changes_between_members_as_percent_of_their_mean_size": 35.7}, "LDA against r²SCAN+rVV10": {"on_each_member's_sign": {"agree": 2, "disagree": 1}, "on_each_pair's_order": {"agree": 3, "disagree": 0}, "mean_difference": -149.0, "mean_absolute_difference_as_percent_of_the_mean_size": 69.4, "mean_absolute_difference_in_changes_between_members_as_percent_of_their_mean_size": 30.5}, "HSE06 against r²SCAN+rVV10": {"on_each_member's_sign": {"agree": 3, "disagree": 0}, "on_each_pair's_order": {"agree": 3, "disagree": 0}, "mean_difference": 19.9, "mean_absolute_difference_as_percent_of_the_mean_size": 9.2, "mean_absolute_difference_in_changes_between_members_as_percent_of_their_mean_size": 15.3}}}, {"quantity": "the polar shift, in Å", "methods_and_checks": ["Plane-wave PAW DFT in VASP, for free-standing layers with static nuclei, each in its method's own structure. Any values in HSE06 or the RPA are instead single points on the r²SCAN+rVV10 structures. Each layer's type of structure is assumed, and it may never have been made in that form. The cell is hexagonal, with 5 atoms. In the polar form the planes are stacked as AbBcA from the bottom, so that the lower metal is fourfold and the upper one sixfold, and reversal swaps those. The polar shift is the middle anion's height over the metals' mean. A metal counts as sixfold if its second distance to that anion is under 1.38 times its first, unless both metals' are over 1.3 times and they have slid over 0.3 of the lattice constant from the stacking AbCaB. The barrier is the top of the path over the polar form, with that form's lattice held. Polarisations, energies and gaps weren't checked against measurements. r²SCAN+rVV10's polar displacements are 21% off those measured in bulk crystals."], "members": [{"member": "Al₂O₃", "note": "In r²SCAN+rVV10, r²SCAN, PBEsol and LDA another form lies lower. In PBEsol and LDA its path has a deeper well, and so a climb that is greater than the barrier.", "r²SCAN+rVV10": 0.203, "r²SCAN": 0.203, "PBEsol": 0.211, "LDA": 0.212}, {"member": "Al₂Se₃", "note": "In PBEsol and LDA another form lies lower.", "r²SCAN+rVV10": 0.357, "r²SCAN": 0.356, "PBEsol": 0.376, "LDA": 0.374}, {"member": "Al₂Te₃", "note": "In PBEsol and LDA its energies are single points with 18×18 k-points, which is finer than in most cases. Its own record lists a doubt.", "r²SCAN+rVV10": 0.422, "r²SCAN": 0.423, "PBEsol": 0.441, "LDA": 0.437}], "agreement": {"margin": 0.01, "all methods": {"on_each_member's_sign": {"agree": 3, "disagree": 0}, "on_each_pair's_order": {"agree": 3, "disagree": 0}}, "r²SCAN against r²SCAN+rVV10": {"on_each_member's_sign": {"agree": 3, "disagree": 0}, "on_each_pair's_order": {"agree": 3, "disagree": 0}, "mean_difference": 0.0, "mean_absolute_difference_as_percent_of_the_mean_size": 0.2, "mean_absolute_difference_in_changes_between_members_as_percent_of_their_mean_size": 0.9}, "PBEsol against r²SCAN+rVV10": {"on_each_member's_sign": {"agree": 3, "disagree": 0}, "on_each_pair's_order": {"agree": 3, "disagree": 0}, "mean_difference": 0.0153, "mean_absolute_difference_as_percent_of_the_mean_size": 4.7, "mean_absolute_difference_in_changes_between_members_as_percent_of_their_mean_size": 5.0}, "LDA against r²SCAN+rVV10": {"on_each_member's_sign": {"agree": 3, "disagree": 0}, "on_each_pair's_order": {"agree": 3, "disagree": 0}, "mean_difference": 0.0137, "mean_absolute_difference_as_percent_of_the_mean_size": 4.2, "mean_absolute_difference_in_changes_between_members_as_percent_of_their_mean_size": 3.7}}}, {"quantity": "the gap, in eV", "methods_and_checks": ["Plane-wave PAW DFT in VASP, for free-standing layers with static nuclei, each in its method's own structure. Any values in HSE06 or the RPA are instead single points on the r²SCAN+rVV10 structures. Each layer's type of structure is assumed, and it may never have been made in that form. The cell is hexagonal, with 5 atoms. In the polar form the planes are stacked as AbBcA from the bottom, so that the lower metal is fourfold and the upper one sixfold, and reversal swaps those. The polar shift is the middle anion's height over the metals' mean. A metal counts as sixfold if its second distance to that anion is under 1.38 times its first, unless both metals' are over 1.3 times and they have slid over 0.3 of the lattice constant from the stacking AbCaB. The barrier is the top of the path over the polar form, with that form's lattice held. Polarisations, energies and gaps weren't checked against measurements. r²SCAN+rVV10's polar displacements are 21% off those measured in bulk crystals."], "members": [{"member": "Al₂O₃", "note": "In r²SCAN+rVV10, r²SCAN, PBEsol and LDA another form lies lower. In PBEsol and LDA its path has a deeper well, and so a climb that is greater than the barrier.", "r²SCAN+rVV10": 3.151, "r²SCAN": 3.179, "PBEsol": 2.448, "PBEsol with spin–orbit coupling": 2.446, "LDA": 2.486, "HSE06": 4.103}, {"member": "Al₂Se₃", "note": "In PBEsol and LDA another form lies lower.", "r²SCAN+rVV10": 2.016, "r²SCAN": 2.057, "PBEsol": 1.553, "PBEsol with spin–orbit coupling": 1.489, "LDA": 1.51, "HSE06": 2.385}, {"member": "Al₂Te₃", "note": "In PBEsol and LDA its energies are single points with 18×18 k-points, which is finer than in most cases. Its own record lists a doubt.", "r²SCAN+rVV10": 1.177, "r²SCAN": 1.219, "PBEsol": 0.841, "PBEsol with spin–orbit coupling": 0.766, "LDA": 0.801, "HSE06": 1.469}], "agreement": {"margin": 0.02, "all methods": {"on_each_member's_sign": {"agree": 3, "disagree": 0}, "on_each_pair's_order": {"agree": 3, "disagree": 0}}, "r²SCAN against r²SCAN+rVV10": {"on_each_member's_sign": {"agree": 3, "disagree": 0}, "on_each_pair's_order": {"agree": 3, "disagree": 0}, "mean_difference": 0.037, "mean_absolute_difference_as_percent_of_the_mean_size": 1.7, "mean_absolute_difference_in_changes_between_members_as_percent_of_their_mean_size": 0.7}, "PBEsol against r²SCAN+rVV10": {"on_each_member's_sign": {"agree": 3, "disagree": 0}, "on_each_pair's_order": {"agree": 3, "disagree": 0}, "mean_difference": -0.501, "mean_absolute_difference_as_percent_of_the_mean_size": 23.7, "mean_absolute_difference_in_changes_between_members_as_percent_of_their_mean_size": 18.6}, "PBEsol with spin–orbit coupling against r²SCAN+rVV10": {"on_each_member's_sign": {"agree": 3, "disagree": 0}, "on_each_pair's_order": {"agree": 3, "disagree": 0}, "mean_difference": -0.548, "mean_absolute_difference_as_percent_of_the_mean_size": 25.9, "mean_absolute_difference_in_changes_between_members_as_percent_of_their_mean_size": 14.9}, "LDA against r²SCAN+rVV10": {"on_each_member's_sign": {"agree": 3, "disagree": 0}, "on_each_pair's_order": {"agree": 3, "disagree": 0}, "mean_difference": -0.516, "mean_absolute_difference_as_percent_of_the_mean_size": 24.4, "mean_absolute_difference_in_changes_between_members_as_percent_of_their_mean_size": 14.6}, "HSE06 against r²SCAN+rVV10": {"on_each_member's_sign": {"agree": 3, "disagree": 0}, "on_each_pair's_order": {"agree": 3, "disagree": 0}, "mean_difference": 0.538, "mean_absolute_difference_as_percent_of_the_mean_size": 25.4, "mean_absolute_difference_in_changes_between_members_as_percent_of_their_mean_size": 33.4}}}]}